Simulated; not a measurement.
{"formula": "C12H7Cl4NO2S", "space_group": "P-1", "property": "electric field gradients and quadrupole couplings", "method": {"name": "r²SCAN+rVV10", "program": "dft", "known_error": "In our tests on 74 crystals, 83 quadrupole couplings of various elements lay typically 10% from the measured ones, and within 25% four times in five, though small ones can be far off."}, "notes": ["The gradients are for atoms at rest. Vzz is the tensor's principal value of largest size. A coupling is the size of eQVzz/h, for the isotope's tabulated quadrupole moment Q (Stone, IAEA, INDC(NDS)-0833, 2021). A site's number counts its element's sites in the structure's order.", "Our tests had no ²H, and no ¹⁴N in a molecule. Where water or a CH₃, NH₃ or NH₄ group turns, a measured coupling is an average, and can be far smaller.", "The remaining notes are on the crystal's structure and ground state.", "In a crystal of molecules, the gap in r²SCAN+rVV10 was typically 35 to 45% narrower than by G₀W₀ in our tests."], "caution": "Some of these results are doubtful; see the notes after them.", "structure": {"cell": {"a": 8.076, "b": 8.119, "c": 11.599, "alpha": 80.57, "beta": 74.24, "gamma": 77.26}, "sites": [["C", "2i", 0.0482, 0.0982, 0.2107], ["C", "2i", 0.0601, 0.1153, 0.8577], ["C", "2i", 0.0889, 0.9683, 0.8031], ["C", "2i", 0.1104, 0.7999, 0.1033], ["C", "2i", 0.2177, 0.0127, 0.1703], ["C", "2i", 0.239, 0.5026, 0.5297], ["C", "2i", 0.2508, 0.8631, 0.1168], ["C", "2i", 0.246, 0.3841, 0.4532], ["C", "2i", 0.3124, 0.6464, 0.4828], ["C", "2i", 0.3234, 0.4116, 0.331], ["C", "2i", 0.3936, 0.673, 0.3616], ["C", "2i", 0.3984, 0.5551, 0.285], ["H", "2i", 0.0223, 0.2137, 0.2529], ["H", "2i", 0.1688, 0.1635, 0.8687], ["H", "2i", 0.3081, 0.7366, 0.5433], ["H", "2i", 0.3276, 0.0608, 0.1794], ["H", "2i", 0.3244, 0.3216, 0.2713], ["H", "2i", 0.4549, 0.7828, 0.3273], ["H", "2i", 0.4794, 0.4761, 0.1148], ["O", "2i", 0.4283, 0.1425, 0.8898], ["O", "2i", 0.4803, 0.287, 0.0448], ["N", "2i", 0.4786, 0.5734, 0.161], ["S", "2i", 0.4704, 0.7566, 0.0771], ["Cl", "2i", 0.1408, 0.613, 0.041], ["Cl", "2i", 0.1425, 0.4728, 0.6817], ["Cl", "2i", 0.1582, 0.2027, 0.5069], ["Cl", "2i", 0.302, 0.8676, 0.7493]], "relaxed_in": "r²SCAN+rVV10", "starting_structure": "a measured one from the Crystallography Open Database"}, "values": {"sites": {"C1": {"Vzz_1e21_V_per_m2": 2.47, "asymmetry": 0.26}, "C2": {"Vzz_1e21_V_per_m2": 2.38, "asymmetry": 0.49}, "C3": {"Vzz_1e21_V_per_m2": -3.65, "asymmetry": 0.37}, "C4": {"Vzz_1e21_V_per_m2": -3.17, "asymmetry": 0.57}, "C5": {"Vzz_1e21_V_per_m2": 3.33, "asymmetry": 0.32}, "C6": {"Vzz_1e21_V_per_m2": 2.95, "asymmetry": 0.84}, "C7": {"Vzz_1e21_V_per_m2": -1.55, "asymmetry": 0.59}, "C8": {"Vzz_1e21_V_per_m2": -2.99, "asymmetry": 0.87}, "C9": {"Vzz_1e21_V_per_m2": 2.68, "asymmetry": 0.3}, "C10": {"Vzz_1e21_V_per_m2": 1.65, "asymmetry": 0.16}, "C11": {"Vzz_1e21_V_per_m2": 2.2, "asymmetry": 0.26}, "C12": {"Vzz_1e21_V_per_m2": -2.89, "asymmetry": 0.07}, "H1": {"Vzz_1e21_V_per_m2": 2.84, "asymmetry": 0.07, "isotope": "2H", "quadrupole_coupling_size_MHz": 0.196, "highest_NQR_line_MHz": 0.151}, "H2": {"Vzz_1e21_V_per_m2": 2.75, "asymmetry": 0.08, "isotope": "2H", "quadrupole_coupling_size_MHz": 0.19, "highest_NQR_line_MHz": 0.146}, "H3": {"Vzz_1e21_V_per_m2": 2.84, "asymmetry": 0.07, "isotope": "2H", "quadrupole_coupling_size_MHz": 0.196, "highest_NQR_line_MHz": 0.151}, "H4": {"Vzz_1e21_V_per_m2": 2.82, "asymmetry": 0.06, "isotope": "2H", "quadrupole_coupling_size_MHz": 0.195, "highest_NQR_line_MHz": 0.149}, "H5": {"Vzz_1e21_V_per_m2": 2.87, "asymmetry": 0.09, "isotope": "2H", "quadrupole_coupling_size_MHz": 0.198, "highest_NQR_line_MHz": 0.153}, "H6": {"Vzz_1e21_V_per_m2": 2.85, "asymmetry": 0.08, "isotope": "2H", "quadrupole_coupling_size_MHz": 0.197, "highest_NQR_line_MHz": 0.152}, "H7": {"Vzz_1e21_V_per_m2": 3.04, "asymmetry": 0.23, "isotope": "2H", "quadrupole_coupling_size_MHz": 0.21, "highest_NQR_line_MHz": 0.17}, "O1": {"Vzz_1e21_V_per_m2": 11.4, "asymmetry": 0.19, "isotope": "17O", "quadrupole_coupling_size_MHz": 7.05, "highest_NQR_line_MHz": 2.1}, "O2": {"Vzz_1e21_V_per_m2": 12.5, "asymmetry": 0.06, "isotope": "17O", "quadrupole_coupling_size_MHz": 7.73, "highest_NQR_line_MHz": 2.32}, "N": {"Vzz_1e21_V_per_m2": -9.61, "asymmetry": 0.38, "isotope": "14N", "quadrupole_coupling_size_MHz": 4.75, "highest_NQR_line_MHz": 4.02}, "S": {"Vzz_1e21_V_per_m2": 4.35, "asymmetry": 0.13, "isotope": "33S", "quadrupole_coupling_size_MHz": 7.3, "highest_NQR_line_MHz": 3.66}, "Cl1": {"Vzz_1e21_V_per_m2": 36.1, "asymmetry": 0.15, "Vzz_axis": "towards a neighbouring C", "isotope": "35Cl", "quadrupole_coupling_size_MHz": 71.4, "highest_NQR_line_MHz": 35.8}, "Cl2": {"Vzz_1e21_V_per_m2": 36.0, "asymmetry": 0.14, "Vzz_axis": "towards a neighbouring C", "isotope": "35Cl", "quadrupole_coupling_size_MHz": 71.1, "highest_NQR_line_MHz": 35.7}, "Cl3": {"Vzz_1e21_V_per_m2": 36.3, "asymmetry": 0.14, "Vzz_axis": "towards a neighbouring C", "isotope": "35Cl", "quadrupole_coupling_size_MHz": 71.7, "highest_NQR_line_MHz": 35.9}, "Cl4": {"Vzz_1e21_V_per_m2": 35.7, "asymmetry": 0.16, "Vzz_axis": "towards a neighbouring C", "isotope": "35Cl", "quadrupole_coupling_size_MHz": 70.4, "highest_NQR_line_MHz": 35.4}}}, "ground_state": {"method": "r²SCAN+rVV10", "program": "dft", "energy_above_hull_meV_per_atom": 284, "magnetic_order": "none"}, "notes_on_the_results": {"notes": ["By Löwdin's projections, Cl1's p orbital along the axis of Vzz holds 1.26 electrons, and the two across it 1.93 each on average; Cl2's p orbital along the axis of Vzz holds 1.26 electrons, and the two across it 1.93 each on average; Cl3's p orbital along the axis of Vzz holds 1.26 electrons, and the two across it 1.94 each on average. These counts move charge from anions to cations, so they compare only between sites with like neighbours, and to about 0.03 electron. In our tests such counts followed large changes of a gradient, but not always those of about 10%.", "Where the asymmetry is near 1, Vzz's sign and axis say little."]}, "run_times": {"this_property": ["r²SCAN+rVV10 single point with electric field gradients (54 atoms, 75 k-points): 52 s on 16 vCPUs (Intel Xeon).", "r²SCAN+rVV10 single point (54 atoms, 75 k-points): 42 s on 16 vCPUs (AMD EPYC).", "Together these used 25 vCPU-minutes."]}}